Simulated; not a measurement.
{"formula": "HfNb2Ir", "space_group": "F-43m", "property": "relaxed structure and formation energy", "method": {"name": "r²SCAN", "program": "our DFT code", "known_error": "On alloys and other crystals with few anions or none in our tests, it missed measured formation enthalpies by 0.05 eV per atom and volumes by 1.5% on average. Its competing phases and elements may have used any of our builds. Put on one zero, their energies agreed within 0.13 meV per atom in nine of ten, but about one magnetic run in fifty ended in another state."}, "notes": ["A learned potential took the relaxation's first steps, and DFT finished it. No distortion of lower symmetry was looked for, except any that an order of spins or orbitals brings, so the crystal may be unstable against one.", "The values with spin–orbit coupling rest on a further run, with no atom moved. All the others leave it out. In our tests on six compounds, our DFT code and VASP differed by 0.01 eV per atom on average in the coupling's effect on the formation energy.", "The hull is built from a list of measured and predicted phases of these elements, in the same method. Most of those were relaxed by a learned potential and then loosely by DFT, which in a few left the potential's cell as it was.", "In our tests the cohesive energies of 22 transition metals missed by 0.4 eV per atom on average, and a compound carries its elements' errors in proportion.", "The states at the Fermi level are averaged over about 0.1 eV.", "A label such as Nb1 counts that element's sites, in the structure's order.", "The formation energy is relative to hcp Hf, bcc Nb and fcc Ir.", "Our list of phases has no other structure of this formula, so none was compared."], "values": {"formation_energy_eV_per_atom": -0.452, "energy_above_hull_meV_per_atom": 97, "cohesive_energy_eV_per_atom": 7.04, "band_gap_eV": 0.0, "states_at_fermi_level_per_eV_per_atom": 0.78, "unenhanced_sommerfeld_coefficient_mJ_per_K2_per_mol_of_atoms": 1.84, "density_g_per_cm3": 13.35, "volume_Å3_per_atom": 17.3, "magnetic_order": "none", "formation_energy_with_spin_orbit_eV_per_atom": -0.465, "band_gap_with_spin_orbit_eV": 0.0, "states_at_fermi_level_with_spin_orbit_per_eV_per_atom": 0.72, "dimensions_of_bonding": 3, "is_polar": false, "nearest_neighbours_Å": {"Hf–Ir": 2.82, "Hf–Nb": 2.82, "Nb–Nb": 2.82}, "neighbours": {"Hf": "10 Nb (4 at 2.82 and 6 at 3.26 Å) and 4 Ir at 2.82 Å", "Nb1": "4 Nb at 2.82 Å, 4 Ir at 2.82 Å and 6 Hf at 3.26 Å", "Nb2": "4 Hf at 2.82 Å, 4 Nb at 2.82 Å and 6 Ir at 3.26 Å", "Ir": "4 Hf at 2.82 Å and 10 Nb (4 at 2.82 and 6 at 3.26 Å)"}, "lowest_mixture_of_other_formulas": [{"formula": "Nb3Ir", "space_group": "Pm-3n", "share_of_atoms": 0.458, "formation_energy_eV_per_atom": -0.487, "structure_is_from": "the Materials Project"}, {"formula": "Hf2Ir", "space_group": "Pnma", "share_of_atoms": 0.375, "formation_energy_eV_per_atom": -0.812, "structure_is_from": "OQMD"}, {"formula": "Nb15Ir", "space_group": "Pm-3m", "share_of_atoms": 0.167, "formation_energy_eV_per_atom": -0.126, "structure_is_from": "our own calculations"}], "energy_above_that_mixture_meV_per_atom": 97}, "structure": {"cell": {"a": 6.518}, "sites": [["Hf", "4a", 0, 0, 0], ["Nb", "4b", 0.5, 0.5, 0.5], ["Nb", "4c", 0.25, 0.25, 0.25], ["Ir", "4d", 0.75, 0.75, 0.75]], "relaxed_in": "r²SCAN", "before_relaxation": {"source": "a calculated one from the Open Quantum Materials Database", "space_group": "F-43m", "cell": {"a": 6.546}, "sites": [["Hf", "4a", 0, 0, 0], ["Nb", "4b", 0.5, 0.5, 0.5], ["Nb", "4c", 0.25, 0.25, 0.25], ["Ir", "4d", 0.75, 0.75, 0.75]]}}, "notes_on_the_results": {"notes": ["No lower state came from starting with parallel or opposed spins."]}, "run_times": {"relaxation_and_ground_state": ["The learned potential PET-MAD, first guess at the structure, which DFT may not use (4 atoms): 14 s on 4 vCPUs (AMD EPYC).", "Our DFT code, r²SCAN single point, 7 runs: from 6 s (4 atoms, 8×8×8 k-mesh, light settings) to 22 s (8 atoms, 256 k-points, spin-polarised, light settings) on 4 vCPUs (AMD EPYC), summing to 78 s.", "Our DFT code, r²SCAN relaxation, 2 runs (4 atoms): 10 s (8×8×8 k-mesh, 4 steps) and 21 s (15×15×15 k-mesh, 5 steps) on 4 vCPUs (AMD EPYC).", "Our DFT code, r²SCAN single point with band energies (4 atoms, 9×9×9 k-mesh, bands at 108 k-points): 11 s on 4 vCPUs (AMD EPYC).", "Our DFT code, r²SCAN single point with density of states (4 atoms, 2,000 k-points): 12 s on 4 vCPUs (AMD EPYC).", "Our DFT code, r²SCAN+SOC single point with density of states (4 atoms, 2,000 k-points): 12 s on 16 vCPUs (AMD EPYC).", "Together these used 13 vCPU-minutes."]}}